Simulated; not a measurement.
{"what": "the Cl 2p, Ti 2p and O 1s XPS lines at a defect", "defect": "Cl in place of C", "place": "0.8 Å inside the electrode from interface 1", "stack": "monoclinic HfO₂(001) between Ti₃AlC(001) electrodes", "series": ["XPS lines: The electrode's outermost C site at interface 1, in a stack of monoclinic HfO₂(001) between Ti₃AlC(001) electrodes, by what takes it"], "model": "The clean cell has 276 atoms and an area of 132 Å², with sides of 11.5 and 11.6 Å. It repeats the electrode and the oxide with no vacuum, so it's a shorted capacitor with two interfaces, whose outer planes of metal are 18.8 Å apart. The electrode is 5 atomic planes of cubic antiperovskite Ti₃AlC(001), ending in its planes of Ti and Al, as a stand-in for TiAlC. It's strained by −1.7% and −3.0% in the plane, to fit the oxide, which has r²SCAN's lattice. The oxide has its exact formula, with no further oxygen for the electrode. From interface 1 to 2, its planes of 10 cations have 10, 20, 20, 20, 20, 20 and 10 O atoms before, between and after them. The learned potential PET-MAD annealed its faces from 2200 K, with springs that kept the electrode whole and the layers from mixing. r²SCAN took the lowest of 2 such stacks, tried 14 local disturbances on it (none of the last round lowered it by over 0.06 eV), and relaxed its atoms and period. It is one model, and a real interface has many structures.", "method": "XPS binding energies by ΔSCF in VASP 6.6.1, with plane waves to 420 eV and PAW potentials, in the meta-GGA r²SCAN, the meta-GGA LAK and the GGA PBEsol, each self-consistent. A binding energy is the total energy with one core electron taken from one atom, less the ground state's, with the atoms held. The valence electrons relax about the hole. The hole is spherical and has no spin, and the other core electrons are frozen, so there are no multiplets, spin–orbit splittings, satellites or widths. The structures were relaxed beforehand in our DFT code's r²SCAN. The runs have the one k-point (¼, ¼, 0), 0.2 eV of Gaussian smearing and no spin. The electron goes to the Fermi level, so the cell stays neutral. The hole's periodic images are removed by this study's own model of a Gaussian charge between grounded plates, with the oxide's calculated optical permittivity. The metal's electrons screen the hole, partly on its own atom, whose gain is counted in the bands within about 1 eV of the Fermi level. Holes are made only in the metal and within about 5.5 Å of it, since in so small a cell a further one and its images can pull the oxide's conduction band down to the Fermi level. The defect has the lowest form that a search found near its site, from starts that were built by rule or proposed by learned potentials. It's named as it was built, and its bonds show what it became. Only a few of the added and near atoms have a hole. Most near ones were picked for a bond to an added atom or for the largest change of their potential in our DFT code, so they aren't typical. The Fermi level sets its charge. Its own images are removed by that model too, with the static permittivity and a charge that is fitted to the far atoms' levels. The PAW files are Al_GW, C, Cl_GW, Hf_sv_GW, O and Ti_sv. Where mixing didn't settle, a run went on by direct minimisation, and any error from FEXCP is that first try's.", "known_errors": "Against measurements, this study's HSE06 values (r²SCAN's at metals) were off on average by 0.32 eV (28.4%) in 55 shifts of atoms at interfaces or defects (with the right sign in 50 of the 51 of 0.3 eV or more), 0.33 eV (12.1%) in 16 shifts between layers (with the right sign in 16 of the 16 of 0.3 eV or more) and 0.42 eV (42% of a typical shift of 1 eV) in 38 lines counted from another element's or from a metal's Fermi level. Our marks are 25% with nine right signs in ten for each of the first two groups, and 0.5 eV for the third. By those, the first misses. Without GeO₂'s values, whose miss led us to change Ge's PAW file, the first group was 0.29 eV (26.6%) off, and the first misses. 49 more measured values have no calculated one. A measured peak's assignment to a bonding is itself often inferred, and some were measured on another shell, as Ga's and Ge's 3d. Of the shifts in the first two groups, O's 12 were 0.50 eV (32.1%) off. As a test of the frozen core, HSE06's shifts between gas molecules were set against all-electron ΔSCF in PySCF: Cl 2p was, on average over 2 shifts, 0.04 eV (4%) too large; Ti 2p was, in one shift, 0.29 eV (7%) too large; O 1s was, on average over 15 shifts, 0.02 eV (1%) off. The oxide's binding energies include this model's interface dipole, and are probably too high: against 18 measurements, such stacks' barriers for electrons in our DFT code's HSE06 were 0.8 eV off on average (25%) with oxidised interfaces and 1.3 eV (42%) with stoichiometric ones, mostly too low. In r²SCAN, in two stacks on Ru, a 4 × 4 mesh of k-points lowered the metal's line by 0.12 to 0.13 eV, which can be most of a metal atom's shift, and six of the oxide's by up to 0.06 eV (6% of a shift of 1 eV). In four stacks, twice the area moved eight of the oxide's lines by −0.07 to +0.12 eV. It raised most those whose hole draws part of an electron into the oxide, as happens where the barrier is low. ", "notes": ["With the defect, 4 bonds beyond the defect's own atoms have formed or broken, so the changes include a rearrangement of the stack.", "With spin, our DFT code's r²SCAN gives some of the clean stack's atoms moments of up to 0.7 μB, which these runs lack."], "conventions": "A shift is positive where the binding energy is higher, and counts from a layer's mean line in the clean stack: Ti 2p from that of the electrode and O 1s from that of the monoclinic HfO₂(001). A mean line is that of the layer's regular inner atoms, with their mean initial state and the mean screening of up to three of them. In the oxide they are those 3 to 5.5 Å from the metal, which screens them more than it would a thick film, and so unevenly that this zero is uncertain by a few tenths of an eV. A shift's initial-state part is that of the core's Kohn–Sham level in the ground state, and its final-state part is the rest, which comes from how the hole is screened. Each binding energy is calculated as a difference from the same line in a gas, and put on an absolute scale by the measured Cl 2p₃/₂ at 207.22 eV in HCl (as given in Jolly, Lawrence Berkeley Laboratory report LBL-2565, 1974, on an old scale that is probably about 0.2 eV low), Ti 2p₃/₂ at 465.4 eV in TiCl₄ (as given in Kahk, Faraday Discuss., 236, 364, 2022) and O 1s at 539.9 eV in H₂O (as given in Huang, J. Chem. Theory Comput., 20, 7990, 2024). A shift uses no measured value. Bader charges are our DFT code's, in r²SCAN, without the hole. Atoms keep their numbers in the clean stack. A depth counts from the plane that divides two layers, which an interface's own atoms can lie on either side of. Added atoms follow the last. A change is an atom's binding energy with the defect, less its own in the clean stack. Places in Å count from the defect's centre, with z across the layers.", "mean_lines_of_the_clean_stack": [{"line": "Ti 2p", "layer": "electrode", "inner_atoms": 10, "of_which_a_hole_counts_in_the_mean": 1, "shift_eV": "the zero", "Ti 2p₃/₂ binding energy from the Fermi level, eV": {"r²SCAN": 454.18, "LAK": 454.11, "PBEsol": 454.59}, "standard_deviation_of_their_initial_state_shifts_in_PBEsol_eV": 0.14}, {"line": "O 1s", "layer": "monoclinic HfO₂(001)", "inner_atoms": 40, "of_which_a_hole_counts_in_the_mean": 3, "shift_eV": "the zero", "O 1s binding energy from the Fermi level, eV": {"r²SCAN": 531.75, "LAK": 531.73, "PBEsol": 531.76}, "standard_deviation_of_their_initial_state_shifts_in_PBEsol_eV": 0.21, "part of the line that is screening by the other layers, in the continuum model, eV": -0.27}], "the_same_atoms_in_the_clean_stack": [{"atom": "Ti44", "place": "4.1 Å into the electrode from the electrode's outer plane at interface 1", "bonds_angstrom": {"C24": 2.089, "C64": 2.102, "Al51": 2.777, "Al45": 2.803, "Al43": 2.971, "Al49": 2.986}, "bader_charge": 1.23, "Ti 2p shift, eV": {"r²SCAN": 0.05, "LAK": 0.05, "PBEsol": 0.05}, "parts_of_PBEsol's_shift_eV": {"initial_state": 0.05, "final_state": 0.0}, "Ti 2p₃/₂ binding energy from the Fermi level, eV": {"r²SCAN": 454.22, "LAK": 454.16, "PBEsol": 454.63}}, {"atom": "O117", "place": "3.2 Å into the monoclinic HfO₂(001) from the electrode's outer plane at interface 1", "bonds_angstrom": {"Hf116": 2.011, "Hf108": 2.072, "Hf137": 2.247}, "bond_angles_degrees": [105, 105, 149], "bader_charge": -1.37, "O 1s shift, eV": {"r²SCAN": -0.36, "LAK": -0.37, "PBEsol": -0.35}, "parts_of_PBEsol's_shift_eV": {"initial_state": -0.16, "final_state": -0.19}, "O 1s binding energy from the Fermi level, eV": {"r²SCAN": 531.39, "LAK": 531.35, "PBEsol": 531.41}, "its_gain_of_electrons_with_the_hole_in_r²SCAN": 0.0}], "with_the_defect": [{"place": "0.8 Å into the electrode from the electrode's outer plane at interface 1", "new_bonds_angstrom": {"Ti62–Cl277": 2.4, "Ti63–Cl277": 2.33, "Ti65–Cl277": 2.34, "Ti72–Cl277": 2.36, "Ti84–O106": 2.03, "Ti84–O117": 2.26, "Ti84–Cl277": 2.31, "Hf111–O135": 2.5}, "broken_bonds_angstrom": {"Ti84–Al85": 4.2}, "atoms_with_a_hole": [{"atom": "Cl277", "which": "added", "place": "0.8 Å into the electrode from the electrode's outer plane at interface 1", "bonds_angstrom": {"Ti84": 2.308, "Ti63": 2.33, "Ti65": 2.342, "Ti72": 2.36, "Ti62": 2.397}, "bader_charge": -1.2, "Cl 2p₃/₂ binding energy from the Fermi level, eV": {"r²SCAN": 200.74, "LAK": 200.76, "PBEsol": 200.77}}, {"atom": "Ti44", "which": "3.3 Å from the defect's centre", "place": "4.1 Å into the electrode from the electrode's outer plane at interface 1", "bonds_angstrom": {"C24": 2.076, "Al51": 2.772, "Al45": 2.818, "Ti63": 2.884, "Ti72": 2.907, "Al49": 2.919, "Al43": 2.923, "Ti65": 2.929, "Ti62": 2.983}, "bader_charge": 0.92, "Ti 2p shift, eV": {"r²SCAN": -0.12, "LAK": -0.14, "PBEsol": -0.08}, "parts_of_PBEsol's_shift_eV": {"initial_state": -0.03, "final_state": -0.05}, "Ti 2p₃/₂ binding energy from the Fermi level, eV": {"r²SCAN": 454.06, "LAK": 453.97, "PBEsol": 454.51}, "change_eV": {"r²SCAN": -0.16, "LAK": -0.19, "PBEsol": -0.12}, "parts_of_PBEsol's_change_eV": {"initial_state": -0.07, "final_state": -0.05}}, {"atom": "O117", "which": "3.9 Å from the defect's centre", "place": "3.1 Å into the monoclinic HfO₂(001) from the electrode's outer plane at interface 1", "bonds_angstrom": {"Hf116": 2.059, "Hf108": 2.113, "Ti84": 2.257, "Hf137": 2.357}, "bader_charge": -1.4, "O 1s shift, eV": {"r²SCAN": -0.15, "LAK": -0.15, "PBEsol": -0.12}, "parts_of_PBEsol's_shift_eV": {"initial_state": 0.17, "final_state": -0.29}, "O 1s binding energy from the Fermi level, eV": {"r²SCAN": 531.6, "LAK": 531.58, "PBEsol": 531.64}, "its_gain_of_electrons_with_the_hole_in_r²SCAN": -0.01, "change_eV": {"r²SCAN": 0.21, "LAK": 0.23, "PBEsol": 0.23}, "parts_of_PBEsol's_change_eV": {"initial_state": 0.32, "final_state": -0.09}}], "near_atoms_angstrom": {"Cl277": [0.0, 0.0, 0.0], "Ti84": [0.35, 1.06, 2.02], "Ti63": [1.36, -1.39, -1.28], "Ti65": [-1.48, -1.38, -1.17], "Ti72": [-1.4, 1.5, -1.16], "Ti62": [1.44, 1.5, -1.19], "Al91": [-2.84, 0.11, 0.85], "Al83": [2.98, 0.04, 0.74], "Al85": [-0.16, -2.95, 0.87], "O98": [-1.92, 0.37, 2.47], "Al89": [0.02, 3.15, 0.59], "Ti44": [-0.08, 0.05, -3.31], "O117": [0.39, -0.24, 3.87], "O106": [1.97, 1.87, 2.95], "Hf108": [-1.41, -1.29, 3.54], "O102": [-0.27, -2.88, 2.8], "Ti81": [2.88, -2.71, 0.9]}, "PBEsol's initial-state changes of the near atoms' lines, with no hole, eV": {"Ti84 2p": 0.17, "Ti63 2p": -0.02, "Ti65 2p": -0.06, "Ti72 2p": 0.09, "Ti62 2p": 0.0, "Al91 2p": 0.23, "Al83 2p": 0.1, "Al85 2p": 0.07, "O98 1s": 0.07, "Al89 2p": -0.08, "Ti44 2p": -0.07, "O117 1s": 0.32, "O106 1s": 0.33, "Hf108 4f": 0.04, "O102 1s": 0.04, "Ti81 2p": 0.11}}], "agreement_of_the_functionals_on_the_changes": {"margin": 0.1, "all methods": {"on_each_atom's_sign": {"agree": 2, "disagree": 0}, "on_each_pair's_order": {"agree": 1, "disagree": 0}}, "LAK against r²SCAN": {"on_each_atom's_sign": {"agree": 2, "disagree": 0}, "on_each_pair's_order": {"agree": 1, "disagree": 0}, "mean_difference": -0.005, "mean_absolute_difference_as_percent_of_the_mean_size": 13.5, "mean_absolute_difference_in_changes_between_atoms_as_percent_of_their_mean_size": 13.5}, "PBEsol against r²SCAN": {"on_each_atom's_sign": {"agree": 2, "disagree": 0}, "on_each_pair's_order": {"agree": 1, "disagree": 0}, "mean_difference": 0.03, "mean_absolute_difference_as_percent_of_the_mean_size": 16.2, "mean_absolute_difference_in_changes_between_atoms_as_percent_of_their_mean_size": 5.4}}, "median minutes for one hole on 32 CPUs, with each functional starting from the last one's orbitals": {"PBEsol": 19.7, "r²SCAN": 14.9, "LAK": 16.1}, "run_times": ["single points of the ground state in VASP, in PBEsol, then r²SCAN, then LAK, 2 runs (276 atoms): 2,912 to 4,278 s each on 32 vCPUs (AMD EPYC, Intel Xeon).", "single points with a core hole in VASP, in PBEsol, then r²SCAN, then LAK, 8 runs (276 atoms): 1,923 to 4,385 s each on 32 vCPUs (AMD EPYC)."]}